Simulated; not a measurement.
{"series": "Core levels after a step on bare Ru(0001): RuL₂ dissociates at its bond to L", "what_changes": "the ligand L", "about": "These values are gathered from the members' own records, and the series may have further members that aren't given here. A pair of members is compared in the methods that have both. The methods disagree on it if two put it in opposite orders, each by more than any stated margin, and it's otherwise too close to tell if one is within that margin. Signs are counted likewise. A percentage is null where the mean size is within the margin. Agreement between methods doesn't show that they're right.", "quantities": [{"quantity": "Ru 3d5/2 binding energy from the Fermi level, in eV", "methods_and_checks": ["Plane-wave PAW DFT in VASP 6.6.1, as the difference of total energies with and without a core hole, corrected on a surface for the hole's periodic images. Each functional takes the same structure, which r²SCAN+rVV10 in our DFT code relaxed, mostly from a learned potential's proposal. Each element's binding energies are tied to one measured line, so the functionals' agreement on their size shows little, and it's their changes between members that test them. The runs have a frozen core, and on our test molecules r²SCAN's 2p shifts of Al, Si, P and S were on average 6 to 7% larger than all-electron PySCF's, by up to 0.6 eV, and some metals' were off by as large a share or more. A small shift whose initial- and final-state parts nearly cancel can be off by a larger one. A member with unlike atoms of an element gives the sort that its note names. Unless the quantity names an element, that atom can be of another element from one member to the next, as the one that binds comes first. Outside metals each face has its own zero, its vacuum level, so a change of binding energy between faces includes that of their potentials, and spectra wouldn't show it as it stands. Members can differ in their site and coverage, and their own records have the known errors."], "members": [{"member": "Cp", "note": "3d5/2 of Ru in C5H5Ru, bonded to 5 C, and to 3 Ru of the surface; its sort is unchecked against measurements", "r²SCAN": 279.81, "RPBE": 279.79, "PBEsol": 279.79}, {"member": "EtCp", "note": "3d5/2 of Ru in C7H9Ru, bonded to 5 C, and to 3 Ru of the surface; its sort is unchecked against measurements", "r²SCAN": 279.77, "RPBE": 279.75, "PBEsol": 279.75}], "agreement": {"margin": 0.1, "all methods": {"on_each_member's_sign": {"agree": 2, "disagree": 0}, "on_each_pair's_order": {"agree": 0, "disagree": 0, "too_close_to_tell": 1}}, "RPBE against r²SCAN": {"on_each_member's_sign": {"agree": 2, "disagree": 0}, "on_each_pair's_order": {"agree": 0, "disagree": 0, "too_close_to_tell": 1}, "mean_difference": -0.02, "mean_absolute_difference_as_percent_of_the_mean_size": 0.0, "mean_absolute_difference_in_changes_between_members_as_percent_of_their_mean_size": null}, "PBEsol against r²SCAN": {"on_each_member's_sign": {"agree": 2, "disagree": 0}, "on_each_pair's_order": {"agree": 0, "disagree": 0, "too_close_to_tell": 1}, "mean_difference": -0.02, "mean_absolute_difference_as_percent_of_the_mean_size": 0.0, "mean_absolute_difference_in_changes_between_members_as_percent_of_their_mean_size": null}}}, {"quantity": "C 1s binding energy from the Fermi level, in eV", "methods_and_checks": ["Plane-wave PAW DFT in VASP 6.6.1, as the difference of total energies with and without a core hole, corrected on a surface for the hole's periodic images. Each functional takes the same structure, which r²SCAN+rVV10 in our DFT code relaxed, mostly from a learned potential's proposal. Each element's binding energies are tied to one measured line, so the functionals' agreement on their size shows little, and it's their changes between members that test them. The runs have a frozen core, and on our test molecules r²SCAN's 2p shifts of Al, Si, P and S were on average 6 to 7% larger than all-electron PySCF's, by up to 0.6 eV, and some metals' were off by as large a share or more. A small shift whose initial- and final-state parts nearly cancel can be off by a larger one. A member with unlike atoms of an element gives the sort that its note names. Unless the quantity names an element, that atom can be of another element from one member to the next, as the one that binds comes first. Outside metals each face has its own zero, its vacuum level, so a change of binding energy between faces includes that of their potentials, and spectra wouldn't show it as it stands. Members can differ in their site and coverage, and their own records have the known errors."], "members": [{"member": "Cp", "note": "1s of C in C5H5, bonded to H and 2 C, and to 2 Ru of the surface; its sort is unchecked against measurements", "r²SCAN": 284.5, "RPBE": 284.49, "PBEsol": 284.59}, {"member": "EtCp", "note": "1s of C in C7H9, bonded to H and 2 C, and to Ru of the surface; its sort is unchecked against measurements", "r²SCAN": 284.01, "RPBE": 284.03, "PBEsol": 284.12}], "agreement": {"margin": 0.1, "all methods": {"on_each_member's_sign": {"agree": 2, "disagree": 0}, "on_each_pair's_order": {"agree": 1, "disagree": 0}}, "RPBE against r²SCAN": {"on_each_member's_sign": {"agree": 2, "disagree": 0}, "on_each_pair's_order": {"agree": 1, "disagree": 0}, "mean_difference": 0.005, "mean_absolute_difference_as_percent_of_the_mean_size": 0.0, "mean_absolute_difference_in_changes_between_members_as_percent_of_their_mean_size": 6.1}, "PBEsol against r²SCAN": {"on_each_member's_sign": {"agree": 2, "disagree": 0}, "on_each_pair's_order": {"agree": 1, "disagree": 0}, "mean_difference": 0.1, "mean_absolute_difference_as_percent_of_the_mean_size": 0.0, "mean_absolute_difference_in_changes_between_members_as_percent_of_their_mean_size": 4.1}}}, {"quantity": "shift from the substrate's own line, of a surface atom that the species has changed, in eV", "methods_and_checks": ["Plane-wave PAW DFT in VASP 6.6.1, as the difference of total energies with and without a core hole, corrected on a surface for the hole's periodic images. Each functional takes the same structure, which r²SCAN+rVV10 in our DFT code relaxed, mostly from a learned potential's proposal. Each element's binding energies are tied to one measured line, so the functionals' agreement on their size shows little, and it's their changes between members that test them. The runs have a frozen core, and on our test molecules r²SCAN's 2p shifts of Al, Si, P and S were on average 6 to 7% larger than all-electron PySCF's, by up to 0.6 eV, and some metals' were off by as large a share or more. A small shift whose initial- and final-state parts nearly cancel can be off by a larger one. A member with unlike atoms of an element gives the sort that its note names. Unless the quantity names an element, that atom can be of another element from one member to the next, as the one that binds comes first. Outside metals each face has its own zero, its vacuum level, so a change of binding energy between faces includes that of their potentials, and spectra wouldn't show it as it stands. Members can differ in their site and coverage, and their own records have the known errors."], "members": [{"member": "Cp", "note": "3d5/2 of surface Ru bonded to 9 Ru, and to 2 C of the species; its sort is unchecked against measurements", "r²SCAN": -0.28, "RPBE": -0.26, "PBEsol": -0.25}, {"member": "EtCp", "note": "3d5/2 of surface Ru bonded to 9 Ru, and to C of the species; its sort is unchecked against measurements", "r²SCAN": -0.28, "RPBE": -0.26, "PBEsol": -0.25}], "agreement": {"margin": 0.1, "all methods": {"on_each_member's_sign": {"agree": 2, "disagree": 0}, "on_each_pair's_order": {"agree": 0, "disagree": 0, "too_close_to_tell": 1}}, "RPBE against r²SCAN": {"on_each_member's_sign": {"agree": 2, "disagree": 0}, "on_each_pair's_order": {"agree": 0, "disagree": 0, "too_close_to_tell": 1}, "mean_difference": 0.02, "mean_absolute_difference_as_percent_of_the_mean_size": 7.1, "mean_absolute_difference_in_changes_between_members_as_percent_of_their_mean_size": null}, "PBEsol against r²SCAN": {"on_each_member's_sign": {"agree": 2, "disagree": 0}, "on_each_pair's_order": {"agree": 0, "disagree": 0, "too_close_to_tell": 1}, "mean_difference": 0.03, "mean_absolute_difference_as_percent_of_the_mean_size": 10.7, "mean_absolute_difference_in_changes_between_members_as_percent_of_their_mean_size": null}}}]}